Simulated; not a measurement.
{"material": "amorphous Ti₇₆Zn₁₇Ta₇ oxide", "nominal_atomic_percent": {"O": 65.1, "Ta": 2.44, "Ti": 26.53, "Zn": 5.93}, "how_its_cells_were_made": "The learned potential PET-MAD-S 1.6 cooled 6 melts of about 98 atoms (starting temperature 2700 to 3200 K) at 60 to 71 K/ps, with its pressure corrected to DFT's, to 45% of their starting temperature, and then to 300 K in a few ps. VASP, in r²SCAN+rVV10 without spin, then relaxed each glass's atoms and volume at 0 K. Springs kept the hot anions from pairing. So fast a quench leaves more disorder than a real glass has, and the composition may really crystallise or unmix.", "cells": 6, "density": {"method": "The volume that VASP's r²SCAN+rVV10 gave after the learned potential's quench.", "known_error": "It was 4% from the measured density (root mean square) in 45 oxide glasses and dense films.", "g_per_cm3": 4.59}, "thermal_conductivity": {"method": "Calculated by the harmonic theory of Allen and Feldman, in r²SCAN+rVV10 without spin, by our plane-wave PAW DFT code. That relaxed each cell's atoms again at its volume, to 0.003 eV/Å, and found its force constants by perturbation theory, at 500 eV and Γ. They were interpolated to 4×4×4 wavevectors, with the long-ranged forces of the Born charges. A mode's diffusivity sums its couplings to the others by the heat flux, and we gave that sum's delta function a Gaussian's standard deviation of 1.2 meV, which is four spacings of the lower half of the modes. The modes have Bose–Einstein statistics, and the structure is frozen at every temperature. Anharmonicity, the long free paths of sound waves, any electrons' heat and a film's interfaces are left out.", "known_error": "It usually reads low, and it failed its check on films. For about 55 bulk oxide glasses at room temperature, it gave a median 0.8 of the measured value, and 0.65 to 1.1 for eight in ten. About a quarter of those were measured as diffusivities, which we multiplied by our own heat capacities. For 19 oxide and nitride films the median was 0.8 too, but that range was 0.5 to 1.6, and it predicted the changes between one laboratory's films no better than assuming none. In–Zn and In–Ga–Zn oxides read 0.45 to 0.75, and no oxide of Hf or Zr could be checked. Other temperatures are nearly unchecked, and the cold values can be much lower still, as Si₃N₄'s was at 100 K.", "numerical_tests": "In tests on three to fourteen oxide cells each, other k-points, a higher cutoff or HSE06 moved the value at 300 K by under 2%. Twice the atoms moved Al₂O₃'s by 2%, and SiO₂'s by −1 ± 8%. VASP's force constants, with our own sum, agreed within 3% in two cells.", "at_300_k_w_per_m_k": 1.11, "its_standard_error_over_the_cells": 0.03, "by_cell_at_300_k_w_per_m_k": {"1": 1.14, "2": 1.2, "3": 0.99, "4": 1.11, "5": 1.12, "6": 1.1}, "thermal_diffusivity_at_300_k_mm2_per_s": 0.412, "by_temperature_w_per_m_k": {"100 K": 0.496, "150 K": 0.728, "200 K": 0.899, "250 K": 1.02, "300 K": 1.11, "400 K": 1.22, "500 K": 1.28, "600 K": 1.32}}, "minimum_thermal_conductivity": {"method": "Cahill and Pohl's formula, for comparison, with the speeds of sound from Voigt's averages of VASP's r²SCAN+rVV10 elastic constants. For those a learned potential proposed how the ions follow a strain.", "known_error": "For about 75 oxides and nitrides, the value at 300 K was a median 1.0 times the measured one, and 0.7 to 1.6 for eight in ten. Such cells' Young's moduli average about a fifth under the measured ones, so the speeds are probably a tenth low.", "longitudinal_and_transverse_speeds_km_per_s": [6.01, 3.12], "at_300_k_w_per_m_k": 1.1, "at_high_temperature_w_per_m_k": 1.4}, "thermodynamics": {"method": "Our harmonic sums over the same r²SCAN+rVV10 modes of our DFT code, at constant volume.", "known_error": "They weren't checked against measurements. They leave out anharmonicity, expansion, the glass transition and the configurational entropy.", "heat_capacity_j_per_g_k": {"100 K": 0.221, "150 K": 0.35, "200 K": 0.453, "250 K": 0.53, "300 K": 0.587, "400 K": 0.66, "500 K": 0.703, "600 K": 0.729}, "vibrational_entropy_at_300_k_j_per_k_and_mole_of_atoms": 18.1, "zero_point_energy_mev_per_atom": 72.5}, "vibrations": {"method": "Our sums over the same harmonic r²SCAN+rVV10 modes and Allen–Feldman diffusivities of our DFT code, with the cells pooled. A participation ratio is 1 where all atoms share a mode's energy equally.", "known_error": "They weren't checked against measurements. In four cells of various glasses, VASP's wavenumbers agreed within about 5 cm⁻¹ (root mean square). So small a cell describes the lowest band poorly, and overstates a localised mode's participation ratio.", "columns": ["per cent of the modes", "their mean diffusivity in mm²/s", "per cent of the conductivity at 300 K", "their mean participation ratio at Γ", "per cent of the infrared intensity at Γ, by the Born charges of every cell"], "by_wavenumber_per_cm": {"0 to 50": [1.0, 1.13, 3.8, 0.15, 0.2], "50 to 100": [5.2, 0.576, 9.8, 0.23, 0.9], "100 to 150": [8.0, 0.469, 11.9, 0.33, 1.7], "150 to 200": [8.6, 0.474, 12.7, 0.44, 3.9], "200 to 250": [8.8, 0.445, 11.7, 0.47, 6.5], "250 to 300": [8.6, 0.424, 10.5, 0.46, 9.3], "300 to 350": [8.0, 0.399, 8.7, 0.46, 9.6], "350 to 400": [7.4, 0.363, 6.8, 0.45, 10.5], "400 to 450": [7.4, 0.328, 5.7, 0.43, 10.0], "450 to 500": [6.7, 0.306, 4.5, 0.38, 11.0], "500 to 550": [6.5, 0.306, 3.9, 0.37, 10.0], "550 to 600": [5.6, 0.293, 3.0, 0.34, 7.8], "600 to 650": [4.4, 0.281, 2.0, 0.31, 6.2], "650 to 700": [3.1, 0.289, 1.3, 0.26, 3.7], "700 to 750": [2.7, 0.333, 1.2, 0.28, 2.6], "750 to 800": [2.5, 0.326, 0.9, 0.27, 2.3], "800 to 850": [2.9, 0.294, 0.9, 0.22, 1.8], "850 to 900": [1.6, 0.281, 0.4, 0.15, 1.1], "900 to 950": [0.7, 0.208, 0.1, 0.07, 0.7], "950 to 1000": [0.2, 0.084, 0.0, 0.03, 0.2]}}, "dielectric_response": {"method": "Perturbation theory in r²SCAN+rVV10 by our DFT code, on a shifted 2×2×2 mesh, with the ions' part from the harmonic modes at Γ. One soft mode can dominate that part in a cell, so these are medians over every cell.", "known_error": "These weren't themselves checked against measurements. In 356 oxide cells both constants were a median 2% above those of a method in VASP, whose static constant erred by about 25% against measured oxides. That one was 1.6 to 1.8 times too high for five of nine films with much La or Zr, and only 0.4 to 0.6 of the four highest measured constants, those of Nb₂O₅, SrTa₂O₆, LaLuO₃ and a bismuth borate.", "electronic_dielectric_constant": 5.39, "static_dielectric_constant": 30.9, "mean_born_charges_e": {"O": -2.61, "Ta": 6.42, "Ti": 5.24, "Zn": 2.47}}, "run_times": ["r²SCAN+rVV10 relaxation, perturbation theory with a field and Allen–Feldman sums in our DFT code, 6 runs (97 to 100 atoms): 452 to 566 s each on 16 vCPUs (AMD EPYC)."]}